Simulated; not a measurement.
{"formula": "TaSe3", "space_group": "Pmmn", "property": "orbital make-up of the electronic states", "method": {"name": "r²SCAN+rVV10, with Löwdin's projections of the states", "program": "our DFT code", "known_error": "In our tests on 61 crystals, our DFT code and VASP agreed within 0.05 eV on a centre and 1 point on a share nine times in ten, but another choice of orbitals often changes a share by 10 to 60% of itself, and typically moves a centre by 0.1 eV, or by 0.3 for an early metal's d and 0.7 for a metal's p."}, "notes": ["Our DFT code projects the states on free atoms' orbitals, made orthogonal by Löwdin's method, and our own script averages over energy, so counts and shares are approximate.", "A shell's centre is the mean energy of the middle 80% of its filled states, over all its element's atoms, and its marks are the means around their 10% and 90% points. Its count includes its share of the bonds, so a formally empty shell has one too.", "Energies are from the Fermi level, and states are counted down to −17 eV. A shell may have gaps between its marks, so its centre is a mean and needn't be a level. Weight in a distant band can pull a mark far out, and the centre too.", "Densities of states are of both spins, and are converged to about 5%, except beside narrow peaks and in dips. Those at the Fermi level are averaged over about 0.1 eV, so beside a steep edge they take in its tail.", "The rest of the states lies in shells that aren't named, such as most elements' outer s, or in no orbital, as between the atoms. Most metals' empty p shells aren't projected on, so their neighbours' counts and shares take in part of that weight.", "These states are calculated without spin–orbit coupling, which would split Se 4p and Ta 5d."], "caution": "The crystal's structure or ground state is in some doubt; see the notes after the results.", "values": {"filled_shells": {"Ta 5d": {"electrons_per_atom": 3.8, "centre_eV": null, "lower_mark_eV": null, "upper_mark_eV": -0.9}, "Se 4p": {"electrons_per_atom": 4.3, "centre_eV": -2.96, "lower_mark_eV": -5.5, "upper_mark_eV": -0.8}}, "states_at_the_fermi_level_per_eV_per_atom": 0.37, "mean_states_per_eV_per_atom_in_ranges_from_the_fermi_level": {"−1.5 to 0 eV": 0.67, "−0.3 to 0 eV": 0.39, "0 to 0.3 eV": 0.32, "0 to 1.5 eV": 0.27}, "shares_at_the_fermi_level_percent": {"Se 4p": 79, "Ta 5d": 16, "the rest": 5}, "states_at_the_fermi_level_per_eV_per_atom_of_its_element": {"Ta 5d": 0.23, "Se 4p": 0.38}}, "structure": {"origin_choice": 2, "cell": {"a": 3.416, "b": 8.021, "c": 6.642}, "sites": [["Ta", "2a", 0.25, 0.25, 0.012], ["Se", "2b", 0.25, 0.75, 0.6977], ["Se", "4e", 0.25, 0.5665, 0.1955]], "relaxed_in": "r²SCAN+rVV10", "starting_structure": "a calculated one from the Alexandria database"}, "ground_state": {"method": "r²SCAN+rVV10", "program": "our DFT code", "energy_above_hull_meV_per_atom": 89, "magnetic_order": "none"}, "notes_on_the_results": {"notes": ["Part of Ta 5d lies far down, among the s bands, which pull its lower mark down to −9.7 eV, and can pull its centre too, which comes out at −3.25 eV, so neither is given as a value.", "Within 1.5 eV of the Fermi level the density of states, per eV and atom and averaged over about 0.1 eV, is highest (0.91) at −0.90 eV. Within 1.5 eV of the Fermi level it is lowest (0.15) at +0.90 eV.", "The remaining notes are on the crystal's structure and ground state.", "The crystal lies 89 meV per atom above another structure of this formula, one from the Materials Project in space group P2_1/m."]}, "run_times": {"this_property": ["Our DFT code, r²SCAN+rVV10 single point with density of states (8 atoms, 300 k-points, 1,520-point k-mesh for the density of states): 22 s on 16 vCPUs (Intel Xeon)."]}}